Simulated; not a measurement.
{"capacitor": "A film of wurtzite Al₀.₇₅Y₀.₂₅N (0001), 8 cation planes thick, at the polar bulk's lattice, between Nb-ended NbN(111) electrodes", "model": "It's a periodic stack at 0 K, which starts as one domain with abrupt, coherent interfaces, though the search may move their outermost anions. One slab of the electrode joins the film's top to the next image's bottom, which shorts the capacitor. The cell's area is 37.3 Å², each plane has 4 of the film's cations, and the electrodes are strained onto it. The alloy is one ordered arrangement, with the same composition in every layer, and its rarer cations in zigzag chains of neighbours across the film, so its gap can differ from a random alloy's. Unless a change is named, the film starts stoichiometric, in whole bilayers. Polarisation is counted from the flat, layered form's, so it points to the metal-polar face.", "method": "Plane-wave PAW DFT in VASP 6.6.1 at 520 eV, with 4 irreducible k-points, Gaussian smearing of 0.15 eV and no spin. For each face the learned potential PET-MAD proposed structures, from a basin-hopping search of the registry and the outermost atoms' places, at one orientation of the electrode. Where it found several low ones, they were ranked by three DFT steps each, in a film of 6 cation planes whose middle was held as in the bulk. The whole stack's atoms and its third cell vector were then relaxed in r²SCAN+rVV10, with PET-MAD proposing the steps. Every other method is a single point on that structure. A barrier is the distance from the Fermi level to the film's band edge, extrapolated to its outermost cations along the straight line of the electrostatic potential at its middle's atoms, whose slope is the field. In a polar (001) fluorite that line is fitted with a tail from each face, which falls to 31% a plane, so its field is the one that the middle would have without the faces' distortions. r²SCAN+rVV10's edges are those of a crystal that repeats the film's middle, on a Γ-centred mesh and without spin–orbit coupling. Each other method's edges are those, moved by its difference from r²SCAN+rVV10 in the bulk. r²SCAN+rVV10, PBEsol, LDA and RPBE, whose gaps are too small, are each self-consistent in the whole stack, as is TASK, whose gap is wider. The values with HSE06's edges keep r²SCAN+rVV10's potential and Fermi level in the stack. The polarisation is the Berry phase of the crystal that repeats the middle, and the displacement field adds the electrons' response to the film's field, by PBEsol's optical permittivity. A layer's offset is null where it lacks a fifth or more of the bulk's anions. A contact is a pair within 1.2 times the sum of its covalent radii, and isn't a bond where anions lie between two metals.", "known_errors": "These ideal interfaces miss our marks against measured ones, which are rough, oxidised and full of defects. Our 52 barriers with HSE06's edges are a mean of 0.6 eV (28%) off, counting three that we couldn't calculate as wholly wrong, and their changes between electrodes 0.47 eV (94%), with 71% of signs right. In GaN the Fermi level always came out too near the valence band, by up to 1.2 eV. In our own tests, HSE06 in the whole stack differed from its edges alone by a mean of 0.15 eV, and by up to 0.7 (25%). An electrode twice as thick moved two stacks' barriers by up to 0.07 eV (3%), and Quantum ESPRESSO matched VASP's PBEsol barriers to a mean of 0.01 eV (under 1%). The barriers' changes on switching also miss our mark. Eight are a mean of 0.7 eV (130%) from measured ones, which is worse than guessing no change. SrRuO₃'s screening length on BaTiO₃ is 2.1 and 3.4 times two measured ones. An electrode twice as thick moved two stacks' changes by 0.05 eV (14 and 10%). Faces of nearly the same energy can have very different barriers, and the search can miss a lower one. Between HfO₂, Hf₀.₅Zr₀.₅O₂ and ZrO₂ on one electrode, beyond the usual shift between those films, 30% of the barriers differed by over 0.25 eV (14% of their mean), and the worst by 2.5 eV, which can reverse the change on switching. So such a difference may come from the face that was found, and not from the film or electrode.", "numerical_checks": "The relaxation took 9 DFT points, and left a largest force of 0.026 eV/Å. A single point with spin ended with no moment over 0.05 µB. A finer k-mesh moves PBEsol's barriers by up to 0.015 eV (0.6% of its gap), and the voltage across the film from 0.273 to 0.282 V (by 4%).", "doubts": ["The electrode is strained by up to 7.4%."], "the_film's_bulk": {"lattice": "stress-free", "atoms_in_its_cell": 16, "that_cell's_r²SCAN+rVV10_edges_A": [6.498, 6.688, 5.12], "angles_deg": [90.0, 90.0, 121.0], "gaps_eV": {"r²SCAN+rVV10": 3.31, "PBEsol": 2.75, "LDA": 2.81, "RPBE": 2.88, "TASK": 4.33, "HSE06": 4.06}, "the_polar_phase's_r²SCAN+rVV10_polarisation_across_the_film_uC_per_cm2": 114.9, "its_PBEsol_optical_permittivity": 5.39}, "the_electrodes": {"crystal": "rock-salt NbN", "face": "Nb-ended NbN(111)", "r²SCAN+rVV10_bulk_a_b_c_A": [4.403, 4.403, 4.403], "principal_strains_to_fit_the_film_percent": [7.4, 3.3], "atomic_planes": 7, "atoms_in_its_first_plane": {"Nb": 4}}, "on_switching": {"about": "The downward state is the upward one inverted. Each polarity has its own lowest interfaces, so these include any change in their bonding or registry, which a real electrode may not follow. The effective screening length is ε₀ times the barrier's change over the displacement field's, and is negative where that bonding outweighs the imperfect screening.", "either_electrode": {"electron_barrier_with_the_polarisation_pointing_away_less_towards_it_eV": {"r²SCAN+rVV10": -0.3, "PBEsol": -0.27, "LDA": -0.27, "RPBE": -0.29, "TASK": -0.31, "the_methods_agree_in_sign": "yes", "PBEsol_on_a_finer_k-mesh": -0.28}, "r²SCAN+rVV10_effective_screening_length_A": -0.012}}, "polarised_upwards": {"outcome": "It stays polar, with 100% of the bulk's polarisation across its middle.", "between_the_outermost_cation_planes_A": 17.97, "barriers_at_the_bottom_and_top_eV": {"HSE06's edges on r²SCAN+rVV10's line-up": {"for_electrons": [0.98, 1.28], "for_holes": [3.06, 2.75]}, "r²SCAN+rVV10": {"for_electrons": [0.89, 1.19], "for_holes": [2.4, 2.1]}, "PBEsol": {"for_electrons": [0.64, 0.91], "for_holes": [2.09, 1.82]}, "LDA": {"for_electrons": [0.7, 0.97], "for_holes": [2.08, 1.81]}, "RPBE": {"for_electrons": [0.7, 0.99], "for_holes": [2.15, 1.87]}, "TASK": {"for_electrons": [1.53, 1.84], "for_holes": [2.77, 2.46]}, "PBEsol_on_a_finer_k-mesh": {"for_electrons": [0.64, 0.92], "for_holes": [2.08, 1.8]}}, "upward_field_in_the_film_MV_per_cm": {"r²SCAN+rVV10": 1.7, "PBEsol": 1.5, "LDA": 1.5, "RPBE": 1.6, "TASK": 1.7}, "r²SCAN+rVV10_in_the_middle": {"upward_polarisation_of_its_structure_at_no_field_uC_per_cm2": 115.3, "upward_displacement_field_uC_per_cm2": 116.1, "strain_across_the_film_percent": -0.1}, "r²SCAN+rVV10_cation_planes_from_the_bottom": {"height_A": [0.0, 2.59, 5.15, 7.71, 10.26, 12.82, 15.42, 17.97], "cations'_offset_above_their_layer's_anions_A": [0.56, 0.58, 0.57, 0.57, 0.57, 0.58, 0.59, 0.56], "that_offset_in_the_bulk_A": [0.57, 0.57, 0.57, 0.57, 0.57, 0.57, 0.57, 0.57], "states_at_the_Fermi_level_per_eV_and_cation": [0.022, 0.0015, 0.00021, 3e-05, 6.6e-05, 0.00042, 0.0064, 0.038], "cations'_mean_Bader_charge_e": [2.26, 2.27, 2.28, 2.28, 2.28, 2.28, 2.28, 1.87]}, "r²SCAN+rVV10_interfaces": {"bottom": {"outermost_cations_to_the_electrode's_first_plane_A": 2.63, "that_plane's_buckling_A": 0.11, "outermost_non-metals'_heights_beyond_those_cations_A": {"N": [0.46, 0.51, 0.63, 0.64]}, "contacts_from_the_film_to_the_electrode": [{"pair": "N–Nb", "per_nm2": 10.7, "shortest_and_mean_A": [2.02, 2.09]}, {"pair": "Al–Nb", "per_nm2": 24.2, "shortest_and_mean_A": [3.03, 3.24]}, {"pair": "Y–Nb", "per_nm2": 8.1, "shortest_and_mean_A": [3.2, 3.26]}], "Bader_charge_of_the_electrode's_nearer_half_e_per_nm2": 3.92, "outermost_non-metals'_mean_Bader_charges_e": {"N": -2.11}, "search": "PET-MAD relaxed 192 structures, and DFT tried 3. In J/m² over the chosen one they had 0.00, 0.15, 0.33 in r²SCAN+rVV10, roughly, and 0.00, 0.04, 0.15 on PET-MAD."}, "top": {"outermost_cations_to_the_electrode's_first_plane_A": 2.54, "that_plane's_buckling_A": 0.14, "outermost_non-metals'_heights_beyond_those_cations_A": {"N": [-0.78, -0.78, -0.7, 0.03]}, "contacts_from_the_film_to_the_electrode": [{"pair": "Al–N", "per_nm2": 2.7, "shortest_and_mean_A": [1.86, 1.86]}, {"pair": "N–Nb", "per_nm2": 2.7, "shortest_and_mean_A": [2.43, 2.43]}, {"pair": "Al–Nb", "per_nm2": 24.2, "shortest_and_mean_A": [2.97, 3.14]}, {"pair": "Y–Nb", "per_nm2": 8.1, "shortest_and_mean_A": [3.26, 3.28]}], "Bader_charge_of_the_electrode's_nearer_half_e_per_nm2": -1.15, "outermost_non-metals'_mean_Bader_charges_e": {"N": -2.28}, "search": "Of 192 structures relaxed on PET-MAD, no other was distinct and low enough to try in DFT."}}, "r²SCAN+rVV10_structure": {"formula": "Y8N44Al24Nb16", "cell_A": [[6.498, 0.0, 0.0], [-3.441, 5.734, 0.0], [-3.282, 1.884, 30.222]], "only_these_atoms_are_printed": "those from 0.7 Å inside the outermost cations' planes to 3.7 Å outside", "atoms_x_y_z_A": "N -1.61 2.76 -3.61; N 1.47 2.84 -3.43; Nb 3.04 4.01 -2.68; Nb 4.77 0.85 -2.64; Nb -0.19 4.04 -2.62; Nb 1.61 0.77 -2.57; N 4.66 1.13 -0.64; N 3.13 3.56 -0.63; N -0.14 3.77 -0.51; N 1.65 1.02 -0.46; Al -0.22 5.73 -0.10; Al 1.51 2.85 0.00; Al 4.74 2.86 0.03; Y 2.89 5.63 0.07; Al 0.02 3.91 17.71; Y 1.85 1.11 17.88; N 3.03 5.72 18.00; Al 3.25 3.82 18.14; Al 4.90 1.06 18.15; N -0.09 3.85 19.57; Nb 0.01 0.01 20.42; Nb -1.67 2.90 20.48; Nb -0.17 5.65 20.56; Nb 1.45 2.93 20.57; N 3.13 3.84 21.64; N 1.55 0.96 21.65; N 4.86 0.95 21.65"}}, "notes_on_the_results": {"doubts": ["In this stack, the top electrode's plane 2, counted from the film, rearranged, with atoms 0.9 Å (rms) from its crystal's sites."]}, "run_times": ["r²SCAN+rVV10 relaxation of the film's bulk crystal in VASP (16 atoms): 2,706 s on 32 vCPUs (AMD EPYC).", "r²SCAN+rVV10, PBEsol, LDA, RPBE, TASK band edges of the film's bulk crystal in VASP (16 atoms): 97 s on 32 vCPUs (AMD EPYC).", "HSE06 band edges of the film's bulk crystal in VASP (16 atoms): 1,604 s on 32 vCPUs (AMD EPYC).", "r²SCAN+rVV10 Berry phases and PBEsol optical permittivity of the film's bulk crystal in VASP (16 atoms): 732 s on 32 vCPUs (AMD EPYC).", "r²SCAN+rVV10 relaxation of an electrode's bulk crystal in VASP (8 atoms): 891 s on 16 vCPUs (AMD EPYC).", "search for an interface's structure with the learned potential PET-MAD, 2 runs (60 atoms): 249 s each on 32 vCPUs (AMD EPYC, Intel Xeon).", "first relaxation of a capacitor with the learned potential PET-MAD, 4 runs (76 to 92 atoms): 13 to 18 s each on 8 vCPUs (Intel Xeon).", "r²SCAN+rVV10 relaxation of a capacitor in VASP, with steps from PET-MAD, 4 runs (76 to 92 atoms): 656 to 1,920 s each on 32 vCPUs (AMD EPYC).", "r²SCAN+rVV10 single point of a capacitor in VASP, with Bader charges by critic2 (92 atoms): 499 s on 32 vCPUs (AMD EPYC).", "PBEsol, LDA, RPBE single points of a capacitor in VASP (92 atoms): 333 s on 32 vCPUs (AMD EPYC).", "PBEsol single point of a capacitor in VASP (92 atoms): 370 s on 32 vCPUs (AMD EPYC).", "r²SCAN+rVV10 single point of a capacitor with spin in VASP (92 atoms): 1,327 s on 32 vCPUs (AMD EPYC).", "TASK single point of a capacitor in VASP (92 atoms): 246 s on 32 vCPUs (AMD EPYC).", "r²SCAN+rVV10 band edges and Berry phase of a crystal that repeats the film's middle in VASP (16 atoms): 119 s on 32 vCPUs (AMD EPYC)."]}